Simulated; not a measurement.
{"formula": "ScPu2Br6", "space_group": "C2/m", "property": "orbital make-up of the electronic states", "method": {"name": "r²SCAN+rVV10, with Löwdin's projections of the states", "program": "our DFT code", "known_error": "In our tests on 61 crystals, our DFT code and VASP agreed within 0.05 eV on a centre and 1 point on a share nine times in ten, but another choice of orbitals often changes a share by 10 to 60% of itself, and typically moves a centre by 0.1 eV, or by 0.3 for an early metal's d and 0.7 for a metal's p."}, "notes": ["Our DFT code projects the states on free atoms' orbitals, made orthogonal by Löwdin's method, and our own script averages over energy, so counts and shares are approximate.", "A shell's centre is the mean energy of the middle 80% of its filled states, over all its element's atoms, and its marks are the means around their 10% and 90% points. Its count includes its share of the bonds, so a formally empty shell has one too.", "In reality the 5f states of Pu are much changed by spin–orbit coupling and by correlation, which are left out, so their figures are only a rough guide.", "The shares of the highest filled and the lowest empty state are means over any states that are degenerate with them. Those within 0.3 eV can differ, since a flatter band nearby can outweigh that state.", "The rest of the states lies in shells that aren't named, such as most elements' outer s, or in no orbital, as between the atoms. Most metals' empty p shells aren't projected on, so their neighbours' counts and shares take in part of that weight.", "The d shells of Sc and Pu are wide enough to take in part of the neighbours' states, so their weight in the filled states can be too high.", "These states are calculated without spin–orbit coupling, which would split Br 4p.", "The remaining notes are on the crystal's structure and ground state.", "A partly filled 5f shell has several states in r²SCAN, and a calculation can end in one that is up to 0.1 eV per atom above the lowest, with another gap and another ranking of the magnetic orders.", "r²SCAN puts the filled 5f levels of plutonium too high and the empty ones too low, so the real gap may be much wider than r²SCAN's, as it was by 1.5 to 2 eV in our tests of three dioxides.", "The ground state's two gaps alone don't show whether spin–orbit coupling has inverted the bands.", "r²SCAN+rVV10 can choose the wrong magnetic order, or give one to a crystal that really has none."], "caution": "The crystal's structure or ground state is in some doubt; see the notes after the results.", "values": {"filled_shells": {"Sc 3d": {"electrons_per_atom": 1.6, "centre_eV": -3.35, "lower_mark_eV": -6.1, "upper_mark_eV": -0.1}, "Pu 6d": {"electrons_per_atom": 1.8, "centre_eV": null, "lower_mark_eV": null, "upper_mark_eV": -0.5}, "Pu 5f": {"electrons_per_atom": 5.6, "centre_eV": -0.93, "lower_mark_eV": -1.8, "upper_mark_eV": -0.2}, "Br 4p": {"electrons_per_atom": 5.2, "centre_eV": -4.98, "lower_mark_eV": -6.2, "upper_mark_eV": -4.1}}, "shares_within_0.3_eV_of_the_valence_band_top_percent": {"Pu 5f": 67, "Sc 3d": 18, "Pu 6d": 10, "Br 4p": 3, "the rest": 1}, "shares_within_0.3_eV_of_the_conduction_band_bottom_percent": {"Pu 5f": 70, "Sc 3d": 18, "Pu 6d": 7, "Br 4p": 4, "the rest": 1}, "shares_of_the_highest_filled_state_percent": {"Pu 5f": 48, "Sc 3d": 38, "Pu 6d": 8, "Br 4p": 4, "the rest": 2}, "shares_of_the_lowest_empty_state_percent": {"Pu 5f": 71, "Sc 3d": 23, "Pu 6d": 3, "Br 4p": 2, "the rest": 2}, "other_spins_edge_below_the_valence_band_top_eV": 3.63, "other_spins_edge_above_the_conduction_band_bottom_eV": 0.3, "top_and_bottom_have_opposite_spins": false}, "structure": {"cell": {"a": 15.419, "b": 3.852, "c": 9.602, "beta": 107.79}, "sites": [["Sc", "2a", 0, 0, 0], ["Pu", "4i", 0.3224, 0, 0.6463], ["Br", "4i", 0.0215, 0, 0.2916], ["Br", "4i", 0.3202, 0, 0.337], ["Br", "4i", 0.3703, 0, 0.9754]], "relaxed_in": "r²SCAN+rVV10", "starting_structure": "a calculated one from the Alexandria database"}, "ground_state": {"method": "r²SCAN+rVV10", "program": "our DFT code", "energy_above_hull_meV_per_atom": 42, "magnetic_order": "ferromagnetic"}, "notes_on_the_results": {"notes": ["Part of Pu 6d lies far down, among the s bands, which pull its lower mark down to −11.3 eV, and can pull its centre too, which comes out at −4.07 eV, so neither is given as a value.", "Energies are from the valence-band top, and states are counted down to −12 eV, or −17 for Sc 3d, Pu 6d and Br 4p. A shell may have gaps between its marks, so its centre is a mean and needn't be a level. Weight in a distant band can pull a mark far out, and the centre too.", "The remaining notes are on the crystal's structure and ground state.", "The ground state's moments on plutonium are the spins alone, without the orbital moments that spin–orbit coupling brings. The real moments on plutonium, and their order, may be quite different, or they may vanish."]}, "run_times": {"this_property": ["Our DFT code, r²SCAN+rVV10 single point with density of states (9 atoms, 256 k-points, 1,350-point k-mesh for the density of states, spin-polarised): 2.8 min on 16 vCPUs (Intel Xeon)."]}}